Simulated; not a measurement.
{"formula": "Rb2Hg3S4", "space_group": "Ibam", "property": "point defect", "of": {"defect": "interstitial H"}, "method": {"name": "HSE06 supercell at one k-point, with the atoms held where r²SCAN+rVV10 left them after a search in PBEsol, and corrected for its size", "program": "VASP 6.6.1, with our DFT code for the band gap and the permittivities, and pydefect 0.10.1 for the correction"}, "notes": ["Charges from +1 to −1 were calculated, in a supercell of 54 atoms whose images lie 11.3 Å apart. There, at one mean-value k-point, away from Γ, VASP relaxed ten defect structures with PBEsol, and then, with r²SCAN+rVV10, the best at each charge that the defect held. A relaxation stops, often at its first step in the second functional, once it is predicted to gain under 4 meV more in the first or 8 meV in the second, and that gain is counted. One that runs out of steps may have up to 50 meV left. The size correction (after Kumagai and Oba) uses a static permittivity of 9 to 28 by axis.", "Only its likeliest places were calculated, so a lower one may have been missed. Only the nearest neighbours are listed, so longer bonds may be left out.", "The remaining notes are on the crystal's structure and ground state.", "The gap in r²SCAN+rVV10 is typically 20 to 30% too narrow, by our tests."], "caution": "Some of these results are doubtful; see the notes after them.", "structure": {"cell": {"a": 6.2, "b": 11.28, "c": 14.029}, "sites": [["Rb", "8j", 0.2379, 0.3797, 0], ["Hg", "4a", 0, 0, 0.25], ["Hg", "8g", 0, 0.3435, 0.25], ["S", "16k", 0.2256, 0.1316, 0.1354]], "relaxed_in": "r²SCAN+rVV10", "starting_structure": "a calculated one from the Open Quantum Materials Database"}, "values": {"host_band_gap_eV": 2.73, "stable_charges": null, "transition_levels": [{"charges": "+1/-1", "above_valence_band_eV": null, "below_conduction_band_eV": null}]}, "ground_state": {"method": "r²SCAN+rVV10", "program": "our DFT code", "energy_above_hull_meV_per_atom": 0, "magnetic_order": "none"}, "notes_on_the_results": {"notes": ["VASP then ran HSE06 on five of the defect's structures and on the perfect cell, with the atoms held. Those are the states that were stable in r²SCAN or might become so, and the hybrid hasn't tested any other charge. The valence-band top is the perfect cell's highest level, moved by r²SCAN's step from its k-point to the true top, and the gap of 2.7 eV is HSE06's by our DFT code. These values leave out spin–orbit coupling, which hardly changes the ground state's gap.", "As the Fermi level rises through the gap, the defect's charge seems to go from +1 to −1. (+1/−1) isn't settled: at a charge of 0, the study in r²SCAN, with self-interaction taken out, traps its electron, and the hybrid binds it less than that study does, and by under 0.6 eV if at all, on a structure from that study. Whatever that state's energy, the charges +1 and −1 cross 2.32 eV above the valence-band top and 0.40 eV below the conduction-band bottom, so the donor level is at least that deep. The charge of −1 may not be stable at all, since the state at a charge of 0 may lie lower.", "Counting from the valence-band top, the study from r²SCAN+rVV10's energies, in the same gap, has (+1/−1) at 2.20 eV.", "At a charge of +1, it has 1 S at 1.38 Å. At a charge of −1, it has 1 S at 1.36 Å, and one Hg atom has moved 1.2 Å away from it.", "In r²SCAN+rVV10 the lowest state at a charge of −1 came from the proton's own structure, and lies 0.12 eV below the best from the other starting structures. From +1 to that state the H stays bonded to S, and one Hg–S bond lengthens from 2.72 to 3.39 Å.", "These further numbers aren't settled. A state at a charge of 0 isn't counted, since a carrier is bound less than in r²SCAN with its self-interaction taken out. If it is counted, then by HSE06's own states, at +1, 0 and −1, the metastable (+1/0) lies 0.03 eV below the conduction-band bottom.", "HSE06 often makes so wide a gap too narrow, by a few tenths of an eV or, in the widest, by over 2 eV, so levels may lie further from one edge or both than is given, and one just inside the true gap may be missed."], "on_the_method": {"known_error": "This sort of defect wasn't checked systematically, but donors' levels deeper than 0.1 eV were 0.3 eV from measured ones on average, and anion vacancies' 0.5 eV."}}, "run_times": {"this_property": ["Our DFT code, r²SCAN single point, 2 runs (18 atoms): 13 s (24 k-points) and 29 s (80 k-points) on 4 vCPUs (Intel Xeon).", "Our DFT code, r²SCAN single point with band energies, 2 runs (18 atoms, 24 k-points): 11 s (bands at 33 k-points) and 16 s (bands at 59 k-points) on 16 vCPUs (Intel Xeon).", "Our DFT code, r²SCAN single point with band energies (18 atoms, 45 k-points, bands at 4 k-points): 19 s on 4 vCPUs (Intel Xeon).", "Our DFT code, HSE06 single point with band energies (18 atoms, 24 k-points, bands at 2 k-points): 3.3 min on 16 vCPUs (Intel Xeon).", "Our DFT code, r²SCAN DFPT Γ-point phonons, permittivity and Born charges with their ground state (18 atoms, 45 k-points, further k-points of its own for the field's response): 2.4 min on 16 vCPUs (Intel Xeon).", "pydefect, finite-size charge corrections, 20 runs: 2 to 3 s each on 4 vCPUs (AMD EPYC), summing to 48 s.", "Its runs, timed or not, include those on the perfect crystal, and the semilocal search for the defect's structures."]}}